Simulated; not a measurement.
{"material": "amorphous Ge₄₃S₄₀Te₁₇", "nominal_atomic_percent": {"Ge": 43.0, "S": 40.0, "Te": 17.0}, "how_its_cells_were_made": "A learned potential (a NEP) cooled 6 melts of about 100 atoms (starting temperature 1200 K) at 0.7 K/ps, under 0.3 GPa, and another, PET-MAD, annealed them. VASP, in r²SCAN+rVV10 without spin, then relaxed each glass's atoms and volume at 0 K. The melts were cooled under a load, which was chosen to bring six trial glasses near their measured densities. So fast a quench leaves more disorder than a real glass has, and the composition may really crystallise or unmix.", "cell": "Number 4 of 6. One cell's values scatter about the glass's.", "atoms_in_the_cell": {"Ge": 43, "S": 40, "Te": 17}, "structure": {"method": "A learned potential's quench, last relaxed in r²SCAN+rVV10 by our DFT code.", "cubic_cell_side_angstrom": 13.848, "positions_angstrom": {"Ge": [[8.02, 3.06, 4.73], [13.33, 7.65, 11.27], [10.72, 0.92, 9.02], [2.25, 10.71, 3.01], [2.21, 7.48, 7.35], [13.26, 11.14, 8.66], [13.16, 11.4, 0.93], [3.19, 11.22, 6.79], [5.42, 7.05, 5.18], [4.57, 8.3, 13.41], [8.57, 2.08, 6.92], [12.71, 4.5, 12.01], [13.57, 1.04, 1.99], [3.2, 1.18, 10.49], [3.98, 8.81, 10.11], [5.83, 0.2, 7.39], [12.88, 13.65, 11.47], [6.85, 0.54, 10.1], [13.47, 9.15, 3.96], [5.29, 3.51, 8.53], [7.91, 9.66, 0.12], [6.1, 11.68, 4.31], [4.82, 3.99, 11.07], [6.7, 0.97, 2.28], [4.53, 5.04, 6.69], [13.4, 10.45, 12.43], [11.4, 2.44, 4.98], [6.52, 10.49, 8.31], [9.64, 3.44, 12.0], [11.31, 8.11, 7.95], [7.03, 3.78, 0.33], [10.33, 8.98, 1.99], [13.29, 1.43, 8.51], [10.03, 5.78, 5.98], [1.05, 0.3, 5.22], [9.76, 5.72, 0.71], [1.04, 2.81, 5.88], [12.69, 5.89, 7.99], [2.3, 6.04, 3.98], [4.16, 5.78, 0.8], [6.73, 12.01, 11.35], [9.98, 7.08, 12.36], [3.27, 1.19, 2.58]], "S": [[7.59, 11.79, 13.48], [7.67, 4.46, 12.12], [6.89, 8.09, 12.87], [9.23, 7.33, 7.54], [7.54, 3.06, 8.66], [12.28, 6.73, 13.04], [9.23, 0.02, 7.5], [4.84, 3.59, 0.48], [3.21, 5.83, 8.37], [4.08, 1.59, 8.1], [2.05, 9.15, 8.87], [5.55, 8.5, 8.54], [4.92, 0.13, 1.34], [10.17, 9.25, 13.58], [1.08, 8.79, 12.29], [11.71, 10.67, 2.67], [6.09, 2.61, 3.72], [0.27, 6.94, 6.46], [3.93, 7.08, 11.48], [10.82, 4.56, 10.54], [11.57, 12.67, 9.83], [4.92, 12.08, 8.51], [4.52, 5.97, 3.19], [2.62, 3.34, 10.87], [7.98, 1.78, 0.65], [8.12, 9.32, 2.35], [10.8, 3.67, 0.1], [13.44, 1.84, 10.83], [7.82, 5.25, 1.78], [0.14, 5.97, 10.01], [5.37, 1.57, 11.53], [8.02, 10.73, 9.93], [10.56, 3.27, 6.94], [1.15, 9.05, 2.03], [7.86, 5.18, 5.34], [0.41, 3.46, 7.94], [1.02, 10.87, 4.87], [9.78, 2.57, 3.43], [2.94, 3.98, 5.24], [3.21, 8.02, 5.42]], "Te": [[1.64, 2.28, 0.4], [1.38, 13.09, 7.72], [11.64, 10.36, 6.61], [4.32, 10.81, 11.76], [11.79, 13.63, 0.07], [8.15, 13.08, 3.5], [11.53, 9.28, 10.38], [1.54, 5.04, 0.89], [13.28, 3.92, 4.02], [11.19, 6.68, 2.78], [4.21, 13.26, 5.12], [1.18, 12.3, 11.54], [7.6, 10.27, 5.97], [4.78, 10.07, 2.71], [9.27, 0.9, 11.43], [12.22, 0.02, 5.26], [1.74, 12.93, 1.58]]}}, "density": {"method": "The volume that VASP's r²SCAN+rVV10 gave after the learned potential's quench.", "known_error": "It was about 4% under the measured density in 32 chalcogenide glasses and films.", "g_per_cm3": 4.11}, "thermal_conductivity": {"method": "Calculated by the harmonic theory of Allen and Feldman, in r²SCAN+rVV10 without spin, by our plane-wave PAW DFT code. That relaxed the cell's atoms again at its volume, to 0.003 eV/Å, and found its force constants by perturbation theory, at 300 eV and Γ. They were interpolated to 4×4×4 wavevectors, with the long-ranged forces of the Born charges. A mode's diffusivity sums its couplings to the others by the heat flux, and we gave that sum's delta function a Gaussian's standard deviation of 0.48 meV, which is four spacings of the lower half of the modes. The modes have Bose–Einstein statistics, and the structure is frozen at every temperature. Anharmonicity, the long free paths of sound waves, any electrons' heat and a film's interfaces are left out.", "known_error": "It usually reads low, and it failed its check on changes. For about 35 chalcogenide glasses and films at room temperature, it gave a median of about 0.75 of the measured value, and 0.6 to 1.15 for eight in ten. Most bulk selenides read about 0.7, as did Ge₂Sb₂Te₅, the best-measured film, while one laboratory's films and two Te-rich glasses mostly read high. It followed the changes among bulk Ge–Ga–Se glasses, but among like tellurides it did worse than assuming none. Other temperatures are unchecked, and many such glasses soften or crystallise below 600 K.", "at_300_k_w_per_m_k": 0.181, "along_x_y_and_z_at_300_k_w_per_m_k": [0.176, 0.19, 0.178], "by_temperature_w_per_m_k": {"100 K": 0.155, "150 K": 0.169, "200 K": 0.176, "250 K": 0.179, "300 K": 0.181, "400 K": 0.183, "500 K": 0.184, "600 K": 0.185}}, "dielectric_response": {"method": "Perturbation theory in r²SCAN+rVV10 by our DFT code, on one shifted k-point, with the ions' part from the harmonic modes at Γ. One soft mode can dominate that part in a cell.", "known_error": "These weren't checked against measurements, and defect levels in a quenched cell's gap can inflate them. In 99 chalcogenide cells the electronic constant was a median 6% above that of a method in VASP, and the static one 9%. In this cell, the program warned that the k-points may be too few for this response.", "electronic_dielectric_constant": 10.6, "static_dielectric_constant": 20.5, "mean_born_charges_e": {"Ge": 2.36, "S": -1.99, "Te": -1.29}}, "run_times": ["r²SCAN+rVV10 relaxation, perturbation theory with a field and Allen–Feldman sums in our DFT code (100 atoms): 783 s on 16 vCPUs (AMD EPYC)."]}